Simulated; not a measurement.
{"formula": "AcPd2Al3", "space_group": "P6/mmm", "property": "Bader charges", "method": {"name": "r²SCAN, with Bader's analysis of the density", "program": "our DFT code", "known_error": "In our tests on over 100 crystals, our DFT code's and VASP's mean charges of an element differed by 0.01 e in the median, and by about 0.3 e at most, in perchlorates, where our DFT code's match a calculation with all the electrons."}, "notes": ["A Bader charge is not an oxidation state: in a salt it's usually smaller, and in an alloy it also counts how the atoms share the space.", "Our own script averages the atoms' charges, and gives any maximum of the density on a bond between two like atoms of a non-metal or metalloid to those atoms.", "Electrons between the atoms, as in an electride, count as an atom's unless the density has a maximum there.", "The values leave out spin–orbit coupling."], "structure": {"cell": {"a": 5.601, "c": 4.286}, "sites": [["Ac", "1a", 0, 0, 0], ["Pd", "2c", "1/3", "2/3", 0], ["Al", "3g", 0.5, 0, 0.5]], "relaxed_in": "r²SCAN", "starting_structure": "a calculated one from the Alexandria database"}, "values": {"mean_charges_e": {"Ac": 1.6, "Pd": -1.86, "Al": 0.71}, "mean_basin_volumes_Å3": {"Ac": 24.3, "Pd": 24.8, "Al": 14.2}}, "ground_state": {"method": "r²SCAN", "program": "our DFT code", "energy_above_hull_meV_per_atom": 0, "magnetic_order": "none"}, "run_times": {"this_property": ["Our DFT code, r²SCAN single point with Bader charges (6 atoms, 972 k-points): 15 s on 4 vCPUs (Intel Xeon)."]}}